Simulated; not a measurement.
{"material": "amorphous SiO₂/largely crystalline HfO₂ with an oxide layer of 75% Pm and 25% Eu", "family": "dipole layers between amorphous silica and largely crystalline hafnia", "design": {"dopant": "Eu", "codopant": "Pm", "share": 75}, "added_cations_1e14_per_cm2": {"Eu": 1.81, "Pm": 5.44}, "method": "Learned potentials made this structure. NEP89 quenched the two films, and PET-MAD relaxed them, and then, with every mass set to 25 u, melted the middle of the stack at 5000 K, held it at 3200 K for 4.5 ps, cooled it to 1400 K in 9 ps and then to 100 K, and relaxed it. r²SCAN in VASP at 420 eV (PAW, Γ point, dipole correction) then relaxed it for up to 12 steps, towards 0.12 eV/Å. Atoms tagged 0 stayed where the potentials put them, and those tagged 2 moved as one body. A threshold shift is the vacuum step of a blank, which is the same stack with a layer of HfO₂, less this stack's. The learned potential is poor for open 4f shells, so it melted Y in place of Eu, and only the DFT relaxation tells the two apart. There Eu is trivalent, with its 4f electrons held in the core, so their levels are left out of the gap. The learned potential is poor for open 4f shells, so it melted La in place of Pm, and only the DFT relaxation tells the two apart. There Pm is trivalent, with its 4f electrons held in the core, so their levels are left out of the gap. Our DFT code has no PAW file of Eu, Gd or Yb with 4f in the core, so VASP calculated these cells. The undoped ones are our DFT code's.", "check_against_measurements": "This method missed its check: for six elements, differences between mean shifts were 0.32 V off, where 0.25 was allowed and predicting no change gives 0.44. That supports a large change's direction, and not its size. The other quantities are unchecked. No measured shift was compared for Eu. No measured shift was compared for Pm.", "limits": "There is no silicon channel, gate metal or fixed charge, and the layer was put at the interface by hand. The potentials have no explicit long-range electrostatics. PET-MAD's energies favour large dipoles more than r²SCAN's do, so it probably exaggerates differences between layers. The slab's free faces can set its gap. The melt's height is fixed by an assumed volume for each oxide, which the added thickness mostly repeats.", "note": "This is one small glass. Its step scatters from glass to glass by 0.6 to 1.2 V, depending on the layer, so only the mean of many is a prediction. A state's shares are of its weight inside VASP's PAW spheres, and another division would give other shares.", "caution": "Some of these results are doubtful; see the notes after them.", "zero_of_the_shifts": "The blank only adds HfO₂ to HfO₂, which should shift nothing, yet its vacuum step lies 0.26 ± 0.05 V from that of the stack with no layer, for an unknown cause. So the zero of these shifts is unsure by about that much, and those from the blank were mostly more negative than the measured ones.", "threshold_shift_of_all_cells_V": {"mean": -0.5, "standard_error": 0.063, "cells": 128, "mean_from_the_stack_with_no_layer": -0.236}, "r2SCAN": {"vacuum_step_hafnia_less_silica_eV": -2.111, "slab_gap_eV": 3.783, "highest_filled_state_shares": {"Si": 0.01, "O": 0.96, "Hf": 0.01, "Pm": 0.02, "Eu": 0.01}, "lowest_empty_state_shares": {"Si": 0.0, "O": 0.2, "Hf": 0.64, "Pm": 0.16, "Eu": 0.0}, "threshold_shift_V": 0.864, "largest_force_left_eV_per_angstrom": 0.072, "dopants": {"Eu": {"effective_coordination_number": 5.07, "oxygen_bond_angstrom": 2.298, "share_of_its_oxygens_on_Si": 0.67, "share_of_its_oxygens_on_Hf": 0.5}, "Pm": {"effective_coordination_number": 5.02, "oxygen_bond_angstrom": 2.351, "share_of_its_oxygens_on_Si": 0.25, "share_of_its_oxygens_on_Hf": 0.79}}, "Si_O_Si_bridges": 41, "oxygens_on_one_Si": 14, "O_O_bonds": 0}, "structure_from_the_learned_potentials": {"cell_angstrom": [10.5, 10.5, 29.0], "elements": "Si O O O O O O Si O Si O O Si O Si Si O O O O O O O Si O Si Si Si O Si O O Si O Si O O O Si Si O O O O O O Si Si O O O O O O Si Si O O O O O Si Si O O O O Si O Si O Si Hf O O Hf O O Hf Hf Hf O O Hf O O Hf O O O O O O Hf Hf O O Hf O O O O O O O O Hf O O Hf O O Hf Hf O O Hf O O O O O O Hf O Hf O O O Hf O O O Hf Hf Hf Hf O O O O O Hf Hf O Pm O O O Pm O Eu O Pm O O O O Pm Pm Pm O Eu O", "tags": "11101010101011101001100101010110001111101001011000011100110100110100000121111222111222112121221211121112111222122122121122212111121221212121222211111111111111111111", "positions_angstrom": [[8.281, 3.844, 11.547], [2.689, 8.656, 11.967], [7.582, 4.563, 12.801], [4.388, 4.452, 5.943], [5.035, 4.438, 14.536], [7.135, 4.186, 5.876], [1.937, 0.279, 10.638], [8.097, 5.47, 6.251], [7.957, 2.218, 11.758], [2.338, 1.19, 5.687], [6.47, 1.366, 9.679], [5.652, 2.505, 7.32], [5.51, 7.346, 9.511], [6.903, 6.534, 9.757], [7.238, 1.774, 16.527], [0.326, 8.301, 8.312], [8.685, 0.025, 10.273], [5.387, 7.601, 7.921], [7.51, 8.94, 6.854], [6.776, 10.48, 11.971], [1.954, 5.672, 11.379], [2.685, 3.723, 7.655], [7.8, 0.941, 7.445], [1.152, 1.687, 10.856], [9.202, 10.196, 5.299], [7.482, 0.948, 10.868], [0.176, 9.542, 5.63], [3.779, 5.387, 14.138], [9.549, 5.746, 5.55], [3.7, 2.756, 11.003], [8.162, 8.282, 11.562], [5.148, 8.707, 5.659], [6.307, 1.23, 8.092], [0.181, 9.492, 7.244], [1.658, 9.202, 10.879], [4.191, 4.292, 10.89], [9.487, 8.254, 9.234], [4.14, 6.696, 10.05], [7.33, 5.187, 8.972], [5.132, 10.328, 5.915], [9.847, 4.177, 11.506], [1.743, 5.409, 5.715], [5.978, 4.854, 8.157], [2.141, 2.782, 11.614], [0.517, 6.892, 7.522], [3.523, 2.151, 9.476], [3.542, 5.74, 11.208], [0.481, 6.482, 5.948], [0.49, 7.967, 5.162], [2.345, 2.781, 5.23], [3.814, 0.568, 5.37], [5.729, 8.646, 10.479], [1.555, 8.533, 9.372], [10.471, 1.425, 11.858], [2.765, 4.144, 6.085], [6.256, 7.944, 6.59], [7.685, 4.088, 10.066], [1.846, 9.528, 17.964], [8.501, 5.274, 7.827], [4.583, 2.001, 12.091], [6.557, 0.323, 5.252], [7.849, 10.387, 6.183], [6.663, 8.863, 11.778], [0.122, 9.046, 11.496], [1.267, 0.123, 5.058], [0.943, 2.326, 9.354], [5.297, 0.058, 7.541], [2.272, 2.344, 8.4], [1.971, 1.234, 7.271], [5.749, 4.013, 6.766], [7.004, 6.656, 5.971], [9.253, 9.035, 10.629], [9.997, 2.199, 23.507], [2.169, 0.463, 20.332], [7.071, 5.708, 18.001], [0.774, 5.529, 19.721], [3.234, 1.9, 15.683], [3.599, 3.948, 23.934], [2.156, 7.446, 22.412], [4.747, 5.696, 23.5], [9.773, 7.876, 14.695], [10.251, 3.602, 19.145], [10.437, 7.65, 16.502], [9.995, 5.698, 23.516], [5.997, 5.697, 21.915], [6.039, 0.446, 23.881], [1.049, 2.183, 19.751], [8.092, 2.171, 17.875], [8.847, 7.449, 23.942], [7.246, 0.34, 20.166], [8.85, 0.455, 23.942], [9.356, 6.027, 19.294], [8.848, 3.947, 23.937], [4.746, 9.194, 23.506], [0.903, 9.329, 19.683], [0.746, 9.192, 21.93], [7.368, 8.557, 18.272], [0.749, 4.8, 12.746], [9.137, 4.884, 16.748], [0.79, 3.95, 23.88], [4.37, 7.47, 18.669], [4.12, 6.188, 12.706], [4.638, 0.109, 18.105], [3.274, 9.195, 22.118], [2.384, 9.366, 15.236], [5.765, 2.424, 16.543], [3.997, 2.854, 17.445], [8.526, 2.2, 22.118], [0.79, 0.448, 23.88], [7.412, 7.448, 22.409], [7.736, 2.338, 15.093], [3.598, 7.446, 23.933], [9.997, 9.198, 23.517], [2.045, 0.406, 16.43], [8.525, 9.2, 22.131], [3.271, 5.697, 22.117], [8.409, 10.456, 18.689], [0.753, 2.197, 21.925], [8.793, 9.593, 14.289], [7.264, 4.052, 20.264], [0.745, 5.701, 21.928], [3.277, 2.195, 22.124], [6.04, 3.953, 23.881], [8.36, 4.177, 18.657], [3.599, 0.444, 23.937], [5.451, 8.84, 17.844], [1.612, 7.422, 20.11], [3.899, 4.747, 17.447], [8.034, 7.321, 15.505], [7.413, 0.45, 22.414], [1.315, 5.558, 17.851], [8.524, 5.7, 22.127], [6.038, 7.443, 23.876], [8.752, 7.09, 17.681], [7.41, 3.95, 22.408], [6.819, 9.306, 14.904], [4.745, 2.197, 23.513], [2.086, 2.122, 18.012], [5.999, 2.203, 21.93], [5.413, 8.354, 15.978], [0.789, 7.449, 23.89], [6.0, 9.193, 21.923], [2.161, 3.946, 22.408], [2.162, 0.446, 22.409], [9.664, 8.762, 18.855], [0.725, 3.772, 16.252], [10.178, 0.668, 19.437], [3.48, 6.711, 15.035], [2.391, 4.534, 14.103], [4.816, 0.902, 20.203], [4.742, 2.908, 19.276], [3.817, 8.539, 13.753], [6.12, 8.294, 13.198], [5.192, 5.292, 19.445], [5.428, 0.061, 14.454], [7.371, 0.119, 16.684], [0.379, 1.226, 15.885], [2.017, 3.966, 20.32], [9.606, 1.389, 13.843], [7.449, 4.903, 14.948], [2.504, 7.302, 17.052], [10.392, 6.393, 13.619], [4.889, 2.127, 14.184], [10.349, 3.604, 14.224]]}, "structure_after_r2SCAN": {"cell_angstrom": [10.5, 10.5, 29.0], "elements": "Si O O O O O O Si O Si O O Si O Si Si O O O O O O O Si O Si Si Si O Si O O Si O Si O O O Si Si O O O O O O Si Si O O O O O O Si Si O O O O O Si Si O O O O Si O Si O Si Hf O O Hf O O Hf Hf Hf O O Hf O O Hf O O O O O O Hf Hf O O Hf O O O O O O O O Hf O O Hf O O Hf Hf O O Hf O O O O O O Hf O Hf O O O Hf O O O Hf Hf Hf Hf O O O O O Hf Hf O Pm O O O Pm O Eu O Pm O O O O Pm Pm Pm O Eu O", "tags": "11101010101011101001100101010110001111101001011000011100110100110100000121111222111222112121221211121112111222122122121122212111121221212121222211111111111111111111", "positions_angstrom": [[8.269, 3.841, 11.51], [2.748, 8.607, 11.854], [7.555, 4.586, 12.736], [4.388, 4.452, 5.943], [5.016, 4.42, 14.541], [7.135, 4.186, 5.876], [1.939, 0.282, 10.632], [8.097, 5.47, 6.251], [7.964, 2.209, 11.761], [2.338, 1.19, 5.687], [6.482, 1.348, 9.68], [5.652, 2.505, 7.32], [5.535, 7.334, 9.503], [6.932, 6.525, 9.754], [7.184, 1.737, 16.375], [0.326, 8.301, 8.312], [8.704, 0.013, 10.277], [5.387, 7.601, 7.921], [7.51, 8.94, 6.854], [6.812, 10.458, 11.977], [1.973, 5.616, 11.334], [2.685, 3.723, 7.655], [7.8, 0.941, 7.445], [1.142, 1.68, 10.858], [9.202, 10.196, 5.299], [7.496, 0.935, 10.862], [0.176, 9.542, 5.63], [3.718, 5.337, 14.177], [9.549, 5.746, 5.55], [3.706, 2.724, 10.957], [8.2, 8.264, 11.56], [5.148, 8.707, 5.659], [6.307, 1.23, 8.092], [0.181, 9.492, 7.244], [1.686, 9.198, 10.837], [4.226, 4.251, 10.905], [9.491, 8.244, 9.23], [4.195, 6.664, 10.084], [7.333, 5.172, 8.966], [5.132, 10.328, 5.915], [9.827, 4.2, 11.41], [1.743, 5.409, 5.715], [5.978, 4.854, 8.157], [2.152, 2.778, 11.598], [0.517, 6.892, 7.522], [3.531, 2.133, 9.439], [3.564, 5.699, 11.209], [0.481, 6.482, 5.948], [0.49, 7.967, 5.162], [2.345, 2.781, 5.23], [3.814, 0.568, 5.37], [5.776, 8.66, 10.43], [1.57, 8.547, 9.334], [10.472, 1.408, 11.865], [2.765, 4.144, 6.085], [6.256, 7.944, 6.59], [7.643, 4.037, 10.036], [1.769, 9.482, 17.723], [8.501, 5.274, 7.827], [4.6, 1.882, 11.959], [6.557, 0.323, 5.252], [7.849, 10.387, 6.183], [6.694, 8.841, 11.738], [0.159, 9.019, 11.482], [1.267, 0.123, 5.058], [0.945, 2.329, 9.359], [5.297, 0.058, 7.541], [2.272, 2.344, 8.4], [1.971, 1.234, 7.271], [5.749, 4.013, 6.766], [7.004, 6.656, 5.971], [9.283, 9.023, 10.623], [9.86, 2.149, 23.185], [2.088, 0.434, 20.033], [6.985, 5.668, 17.715], [0.687, 5.463, 19.415], [3.241, 1.734, 15.496], [3.462, 3.898, 23.612], [2.019, 7.396, 22.09], [4.61, 5.646, 23.178], [9.796, 7.855, 14.515], [10.158, 3.568, 18.898], [10.38, 7.559, 16.336], [9.858, 5.648, 23.194], [5.86, 5.647, 21.593], [5.902, 0.396, 23.56], [0.936, 2.134, 19.461], [8.109, 2.123, 17.669], [8.71, 7.399, 23.621], [7.088, 0.32, 19.904], [8.713, 0.405, 23.62], [9.282, 5.977, 18.988], [8.711, 3.897, 23.616], [4.608, 9.144, 23.184], [0.795, 9.299, 19.404], [0.609, 9.142, 21.609], [7.269, 8.513, 18.117], [0.748, 4.728, 12.65], [9.032, 4.719, 16.481], [0.653, 3.9, 23.558], [4.232, 7.307, 18.455], [4.076, 6.125, 12.738], [4.55, -0.028, 17.961], [3.137, 9.145, 21.796], [2.157, 9.252, 15.06], [5.715, 2.346, 16.532], [3.885, 2.78, 17.24], [8.389, 2.15, 21.796], [0.653, 0.398, 23.558], [7.275, 7.398, 22.087], [7.557, 2.308, 14.898], [3.461, 7.396, 23.611], [9.86, 9.148, 23.196], [1.933, 0.354, 16.182], [8.388, 9.15, 21.809], [3.134, 5.647, 21.795], [8.304, 10.426, 18.472], [0.616, 2.147, 21.603], [8.796, 9.597, 14.224], [7.135, 4.014, 19.953], [0.608, 5.651, 21.607], [3.14, 2.145, 21.802], [5.902, 3.903, 23.559], [8.293, 4.154, 18.383], [3.462, 0.394, 23.615], [5.34, 8.706, 17.728], [1.48, 7.376, 19.789], [3.863, 4.663, 17.244], [8.021, 7.269, 15.309], [7.276, 0.4, 22.092], [1.249, 5.463, 17.563], [8.387, 5.65, 21.806], [5.901, 7.393, 23.554], [8.655, 7.101, 17.451], [7.273, 3.9, 22.087], [6.829, 9.237, 14.808], [4.608, 2.147, 23.191], [1.94, 2.104, 17.716], [5.862, 2.153, 21.608], [5.413, 8.283, 15.866], [0.652, 7.399, 23.568], [5.862, 9.143, 21.602], [2.024, 3.896, 22.086], [2.025, 0.396, 22.088], [9.572, 8.744, 18.566], [0.616, 3.703, 16.05], [10.077, 0.611, 19.219], [3.421, 6.669, 15.058], [2.325, 4.486, 14.133], [4.688, 0.888, 19.956], [4.546, 2.85, 19.096], [3.816, 8.495, 13.706], [6.15, 8.221, 13.128], [5.141, 5.182, 19.104], [5.386, -0.064, 14.361], [7.351, 0.088, 16.509], [0.283, 1.225, 15.671], [1.906, 3.907, 20.03], [9.477, 1.397, 13.755], [7.339, 4.925, 14.845], [2.334, 7.287, 16.916], [10.467, 6.357, 13.511], [5.002, 2.059, 14.044], [10.293, 3.514, 14.045]]}, "notes_on_the_results": {"known_limit": "Where our DFT code holds a lanthanide's 4f shell in the core, it uses pslibrary's PAW files with an added f projector. That projector was set by agreement with VASP, so a repeat in VASP isn't wholly independent. "}, "run_times": ["melt and quench of 2 cells with the learned potential PET-MAD, 64 runs (164 atoms): 1,916 to 7,999 s each on 4 vCPUs (AMD EPYC, Intel Xeon).", "r²SCAN relaxation in VASP, 128 runs (164 atoms): 861 to 7,116 s each on 16 vCPUs (AMD EPYC, Intel Xeon).", "HSE06 single point in VASP, 4 runs (164 atoms): 1,146 to 2,007 s each on 16 vCPUs (AMD EPYC)."]}